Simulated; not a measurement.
{"formula": "BaSrAuIn", "space_group": "Amm2", "property": "Mössbauer parameters", "of": {"nucleus": "197Au"}, "method": {"name": "r²SCAN", "program": "dft", "known_error": "Those of linear gold(I) were 11 to 38% too small, and those of square-planar gold(III) up to 1.9 mm/s off, most of all where the measured one is near zero."}, "notes": ["Spin–orbit coupling is left out, which can move the gradients at and beside Au and In. In our tests it moved some heavy elements' by next to nothing, and Bi's in Bi₂Se₃ by over half.", "The line was fitted to shifts from −1.47 to +2.45 mm/s, so one outside that range may be further off."], "values": {"sites": {"Au": {"isomer_shift_mm_per_s": null, "quadrupole_splitting_mm_per_s": 3.91, "Vzz_1e21_V_per_m2": 33.6, "asymmetry": 0.78, "Vzz_axis": "along b"}}}, "structure": {"cell": {"a": 4.928, "b": 4.601, "c": 12.51}, "sites": [["Ba", "2a", 0, 0, 0], ["Sr", "2b", 0.5, 0, 0.2814], ["Au", "2b", 0.5, 0, 0.5906], ["In", "2a", 0, 0, 0.7123]], "relaxed_in": "r²SCAN", "starting_structure": "a calculated one from the Alexandria database"}, "ground_state": {"method": "r²SCAN", "program": "dft", "energy_above_hull_meV_per_atom": 100, "magnetic_order": "none"}, "notes_on_the_results": {"notes": ["The parameters are for atoms at rest. Velocities are for the γ ray of 77.3 keV. The splitting has the sign of eQVzz, for the ground level's tabulated quadrupole moment Q of +547 mb (Stone, IAEA, INDC(NDS)-0833, 2021).", "At Au the isomer shift comes out as +5.49 mm/s.", "By Löwdin's projections in the DFT code, Au's d orbitals hold 9.69 electrons, and dxy + dx²−y² − (dxz + dyz)/2 − dz² is −0.02, with z along the axis of Vzz. These counts move charge from anions to cations, so they compare only between sites with like neighbours, and to about 0.03 electron. A positive imbalance makes Vzz more positive, but uneven p orbitals, which aren't counted, often outweigh it.", "The isomer shift is against a source in Pt, from the density at the nucleus by a straight line that is fitted to the measured shifts of 12 sites. It misses those by nearly a fifth of their range, so the shift isn't given as a value."]}, "run_times": {"this_property": ["r²SCAN single point with electric field gradients (4 atoms, 7,344 k-points): 2.3 min on 4 vCPUs (Intel Xeon).", "r²SCAN single point with electric field gradients on a coarser k-mesh as a check (4 atoms, 3,024 k-points): 2.2 min on 4 vCPUs (Intel Xeon).", "r²SCAN single point (4 atoms, 1,512 k-points): 33 s on 4 vCPUs (AMD EPYC).", "Together these used 20 vCPU-minutes."]}}